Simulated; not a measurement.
{"formula": "Pu5Ga3", "space_group": "I4/mcm", "property": "Bader charges", "method": {"name": "r²SCAN, with Bader's analysis of the density", "program": "our DFT code", "known_error": "In our tests on over 100 crystals, our DFT code's and VASP's mean charges of an element differed by 0.01 e in the median, and by about 0.3 e at most, in perchlorates, where our DFT code's match a calculation with all the electrons."}, "notes": ["Sites are numbered by element in the order of the structure's list, and are given only where an element's atoms differ by 0.05 e or more.", "A Bader charge is not an oxidation state: in a salt it's usually smaller, and in an alloy it also counts how the atoms share the space.", "Our own script averages the atoms' charges, and gives any maximum of the density on a bond between two like atoms of a non-metal or metalloid to those atoms.", "Electrons between the atoms, as in an electride, count as an atom's unless the density has a maximum there.", "The values leave out spin–orbit coupling.", "The remaining notes are on the crystal's structure and ground state.", "A partly filled 5f shell has several states in r²SCAN, and a calculation can end in one that is up to 0.1 eV per atom above the lowest, with another gap and another ranking of the magnetic orders. In our tests, r²SCAN's volumes for metals with moments on plutonium ran from 6% too small to 10% too large.", "The ground state's moments on plutonium are the spins alone, without the orbital moments that spin–orbit coupling brings. The real moments on plutonium, and their order, may be quite different, and in many such metals they vanish.", "DFT can miss strong correlation in the 5f bands of plutonium, so the real states at the Fermi level may be quite different.", "r²SCAN can give a metal moments that are too large, or that the real one lacks, and can choose the wrong order."], "values": {"mean_charges_e": {"Pu": 0.71, "Ga": -1.19}, "charges_of_unlike_sites_e": {"Pu1": 0.31, "Pu2": 0.81, "Ga1": -0.98, "Ga2": -1.29}, "mean_basin_volumes_Å3": {"Pu": 24.0, "Ga": 23.7}}, "structure": {"cell": {"a": 11.866, "c": 5.426}, "sites": [["Pu", "4b", 0, 0.5, 0.25], ["Pu", "16k", 0.0794, 0.2265, 0], ["Ga", "4a", 0, 0, 0.25], ["Ga", "8h", 0.1629, 0.6629, 0]], "relaxed_in": "r²SCAN", "starting_structure": "a calculated one from the Open Quantum Materials Database"}, "ground_state": {"method": "r²SCAN", "program": "our DFT code", "energy_above_hull_meV_per_atom": 77, "magnetic_order": "ferromagnetic"}, "notes_on_the_results": {"notes": ["The remaining notes are on the crystal's structure and ground state.", "The search of magnetic orders also led to another form, with space group I4/mcm and 24.33 Å³ per atom, which is 4 meV per atom lower."]}, "run_times": {"this_property": ["Our DFT code, r²SCAN single point with Bader charges (16 atoms, 320 k-points, spin-polarised): 2.9 min on 16 vCPUs (AMD EPYC)."]}}